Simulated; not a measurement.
{"formula": "Sr3LaTa3O12", "space_group": "R3m", "property": "Raman spectrum", "method": {"name": "harmonic modes at Γ, from force constants, Born charges and Raman tensors by perturbation theory in r²SCAN, with Placzek's formula for a powder's areas at 532 nm and 300 K, off resonance", "program": "The DFT code, with our own scripts for the modes, their symmetries and their areas", "known_error": "In our tests on 40 insulators, half of 110 measured Raman lines were met within 1.4%, and nine in ten within 7%; none of those crystals had an imaginary mode at Γ."}, "notes": ["Strongest means of largest area. Widths aren't calculated, and a narrow line may stand taller.", "A mode whose frequency is imaginary or zero has no Raman strength.", "Only a few kinds of bond are examined in naming a mode's motion, so it may also stretch others.", "Polar modes are given at their transverse frequencies, with only the Raman area that is scattered within about 15 cm⁻¹ of those. Their longitudinal and oblique waves scatter at other frequencies, and are left out of the lines, the total and the shares.", "A negative frequency is an imaginary one.", "Stability away from Γ wasn't calculated.", "The values leave out spin–orbit coupling.", "The remaining notes are on the crystal's structure and ground state.", "In a wide-gap oxide of Ti, V, Nb, Ta, Mo or W, the gap in r²SCAN is typically 0 to 15% below the measured edge of absorption, by our tests.", "With spin–orbit coupling a gap in r²SCAN is usually too narrow, so it needn't be nearer the real one than the gap without."], "caution": "Some of these results are doubtful; see the notes after them.", "structure": {"cell": {"a": 5.638, "c": 27.169}, "sites": [["Sr", "3a", 0, 0, 0], ["Sr", "3a", 0, 0, 0.1495], ["Sr", "3a", 0, 0, 0.5722], ["La", "3a", 0, 0, 0.4277], ["Ta", "3a", 0, 0, 0.2852], ["Ta", "3a", 0, 0, 0.7091], ["Ta", "3a", 0, 0, 0.8616], ["O", "9b", 0.1628, 0.8372, 0.4951], ["O", "9b", 0.1663, 0.8337, 0.9103], ["O", "9b", 0.1666, 0.8334, 0.3261], ["O", "9b", 0.1693, 0.8307, 0.7418]], "relaxed_in": "r²SCAN", "starting_structure": "a calculated one from the Materials Project"}, "values": {"lines_allowed_by_symmetry": 32, "strongest_line_cm-1": null, "strongest_line_percent_of_area": null, "strongest_line_efficiency_1e-9_per_cm_per_sr": null, "total_efficiency_1e-9_per_cm_per_sr": null, "lines": [{"frequency_cm-1": -72, "symmetry": "E", "area_percent_of_strongest": null, "kinetic_energy_and_motion": "O 93%"}, {"frequency_cm-1": 19, "symmetry": "E", "area_percent_of_strongest": null, "kinetic_energy_and_motion": "La 56%, O 30%"}, {"frequency_cm-1": 87, "symmetry": "E", "area_percent_of_strongest": null, "kinetic_energy_and_motion": "O 61%, Ta 24%, Sr 15%"}, {"frequency_cm-1": 105, "symmetry": "E", "area_percent_of_strongest": null, "kinetic_energy_and_motion": "Sr 67%, Ta 18%"}, {"frequency_cm-1": 112, "symmetry": "A1", "area_percent_of_strongest": null, "kinetic_energy_and_motion": "Sr 46%, La 27%, Ta 21%"}, {"frequency_cm-1": 115, "symmetry": "A1", "area_percent_of_strongest": null, "kinetic_energy_and_motion": "Sr 78%"}, {"frequency_cm-1": 118, "symmetry": "E", "area_percent_of_strongest": null, "kinetic_energy_and_motion": "Sr 90%"}, {"frequency_cm-1": 121, "symmetry": "A1", "area_percent_of_strongest": null, "kinetic_energy_and_motion": "Sr 73%, Ta 19%"}, {"frequency_cm-1": 131, "symmetry": "E", "area_percent_of_strongest": null, "kinetic_energy_and_motion": "Sr 52%, O 31%"}, {"frequency_cm-1": 136, "symmetry": "A1", "area_percent_of_strongest": null, "kinetic_energy_and_motion": "Sr 60%, La 25%"}, {"frequency_cm-1": 159, "symmetry": "E", "area_percent_of_strongest": null, "kinetic_energy_and_motion": "Ta 43%, Sr 34%, O 18%"}, {"frequency_cm-1": 184, "symmetry": "A1", "area_percent_of_strongest": null, "kinetic_energy_and_motion": "Ta 65%, La 16%"}, {"frequency_cm-1": 205, "symmetry": "E", "area_percent_of_strongest": null, "kinetic_energy_and_motion": "O 49%, Ta 40%"}, {"frequency_cm-1": 224, "symmetry": "A1", "area_percent_of_strongest": null, "kinetic_energy_and_motion": "Ta 92%"}, {"frequency_cm-1": 247, "symmetry": "E", "area_percent_of_strongest": null, "kinetic_energy_and_motion": "Ta 54%, O 44%"}, {"frequency_cm-1": 260, "symmetry": "A1", "area_percent_of_strongest": null, "kinetic_energy_and_motion": "O 69%, Ta 25%"}, {"frequency_cm-1": 263, "symmetry": "E", "area_percent_of_strongest": null, "kinetic_energy_and_motion": "O 85%"}, {"frequency_cm-1": 286, "symmetry": "E", "area_percent_of_strongest": null, "kinetic_energy_and_motion": "O 83%"}, {"frequency_cm-1": 297, "symmetry": "E", "area_percent_of_strongest": null, "kinetic_energy_and_motion": "O 87%"}, {"frequency_cm-1": 394, "symmetry": "E", "area_percent_of_strongest": null, "kinetic_energy_and_motion": "O 98%"}, {"frequency_cm-1": 424, "symmetry": "E", "area_percent_of_strongest": null, "kinetic_energy_and_motion": "O 99%"}, {"frequency_cm-1": 424, "symmetry": "A1", "area_percent_of_strongest": null, "kinetic_energy_and_motion": "O 97%"}, {"frequency_cm-1": 430, "symmetry": "A1", "area_percent_of_strongest": null, "kinetic_energy_and_motion": "O 94%"}, {"frequency_cm-1": 453, "symmetry": "A1", "area_percent_of_strongest": null, "kinetic_energy_and_motion": "O 96%"}, {"frequency_cm-1": 583, "symmetry": "E", "area_percent_of_strongest": null, "kinetic_energy_and_motion": "O 99%; stretches Ta–O"}, {"frequency_cm-1": 606, "symmetry": "E", "area_percent_of_strongest": null, "kinetic_energy_and_motion": "O 98%; stretches Ta–O"}, {"frequency_cm-1": 624, "symmetry": "A1", "area_percent_of_strongest": null, "kinetic_energy_and_motion": "O 97%; stretches Ta–O"}, {"frequency_cm-1": 624, "symmetry": "E", "area_percent_of_strongest": null, "kinetic_energy_and_motion": "O 97%; stretches Ta–O"}, {"frequency_cm-1": 670, "symmetry": "E", "area_percent_of_strongest": null, "kinetic_energy_and_motion": "O 94%; stretches Ta–O"}, {"frequency_cm-1": 813, "symmetry": "A1", "area_percent_of_strongest": null, "kinetic_energy_and_motion": "O 96%; stretches Ta–O"}, {"frequency_cm-1": 866, "symmetry": "A1", "area_percent_of_strongest": null, "kinetic_energy_and_motion": "O 98%; stretches Ta–O"}, {"frequency_cm-1": 895, "symmetry": "A1", "area_percent_of_strongest": null, "kinetic_energy_and_motion": "O 100%; stretches Ta–O"}], "optical_modes_by_where_symmetry_allows_them": {"Raman and infrared": "14A1 + 18E", "neither Raman nor infrared": "4A2"}, "mean_electronic_permittivity": 4.55}, "ground_state": {"method": "r²SCAN", "program": "dft", "energy_above_hull_meV_per_atom": 33, "magnetic_order": "none"}, "notes_on_the_results": {"notes": ["Its lines under 50 cm⁻¹ aren't counted among the strongest, in the shares or in the efficiencies. They lie close to the laser's own line, and their areas go nearly as the inverse square of an unsure frequency. As calculated, and in percent of the strongest line above 50 cm⁻¹, the area is 683 at 19 cm⁻¹.", "By the unsettled areas, the line of largest area above 50 cm⁻¹, at 813 cm⁻¹ and of symmetry A1, has an efficiency of 293 × 10⁻⁹ per cm and steradian, and 37% of the area of all the transverse lines above 50 cm⁻¹. Together, they have 783 × 10⁻⁹ per cm and steradian.", "The line at 297 cm⁻¹ is 79% as strong as the strongest, so the calculation's error could make them change places.", "No strongest line or area counts as a value, since the structure is unstable as calculated.", "In the vibration at 813 cm⁻¹, with the largest move of an atom taken as 0.1 Å, the first-order changes of length include −0.06 to +0.11 Å for Ta–O (1.88 to 2.11 Å long, and changing most at 1.88), −0.08 to −0.01 Å for La–O (2.43 to 2.87 Å long, and changing most at 2.43) and −0.09 to 0.00 Å for Sr–O (2.58 to 3.03 Å long, and changing most at 2.58).", "For the three strongest lines above 50 cm⁻¹ by the unsettled areas, the sites with at least 15% of the kinetic energy are: O4 (43%) and O1 (32%) in the A1 line at 813 cm⁻¹; O4 (41%) and O1 (33%) in the E line at 297 cm⁻¹; O3 (57%) and O1 (28%) in the E line at 606 cm⁻¹. An element's sites are numbered in the structure's order.", "An imaginary frequency means that in r²SCAN the crystal would distort along that vibration. Moving the atoms along the vibration at 168i cm⁻¹ would lower the space group to R3.", "An imaginary mode, A2 at 168i cm⁻¹, isn't Raman-active, and so isn't among the lines."]}, "run_times": {"this_property": ["r²SCAN DFPT Γ-point phonons, permittivity and Born charges with their ground state (19 atoms, 32 k-points, further k-points of its own for the field's response): 2.3 min on 4 vCPUs (Intel Xeon Platinum 8488C).", "r²SCAN DFPT Raman tensors and χ⁽²⁾ with their ground state (19 atoms, 3×3×3 k-mesh, 4×4×4 k-mesh for the density and further k-points of its own for the field's response): 2.5 min on 16 vCPUs (Intel Xeon).", "Together these used 49 vCPU-minutes."]}}